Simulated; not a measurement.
{"formula": "YMoN3", "space_group": "P2_1/m", "property": "refractive index and optical absorption", "method": {"name": "r²SCAN by independent particles, moved to HSE06's gap, without excitons, local fields, phonons or spin–orbit coupling", "program": "dft", "known_error": "In our tests on 54 crystals with direct gaps over 1.2 eV, it missed the refractive index measured below the gap by 3% on average, while Abbe numbers were about a quarter too high, and absorption near the edge was often only half the measured."}, "notes": ["The onsets share the error of HSE06's gap. In our tests on 150 semiconductors to which it gave 1 to 4 eV, HSE06 missed the measured gap by 0.3 eV on average, and was up to about 1 eV too narrow in ionic ones.", "The remaining notes are on the crystal's structure and ground state.", "The gap in r²SCAN is typically 20 to 30% too narrow, by our tests."], "structure": {"cell": {"a": 5.565, "b": 3.661, "c": 8.011, "beta": 109.86}, "sites": [["Y", "2e", 0.2186, 0.25, 0.1839], ["Mo", "2e", 0.1603, 0.25, 0.6749], ["N", "2e", 0.0766, 0.25, 0.8789], ["N", "2e", 0.497, 0.25, 0.7317], ["N", "2e", 0.9938, 0.25, 0.3905]], "relaxed_in": "r²SCAN", "starting_structure": "a calculated one from the Alexandria database"}, "values": {"refractive_index_at_long_wavelengths": 2.67, "electronic_permittivity": 7.1, "refractive_index_at_589_nm": 2.93, "refractive_index_at_589_nm_by_polarisation": {"at 42° from a": 2.8, "along b": 2.91, "at 22° from c": 3.07}, "birefringence_at_long_wavelengths": 0.186, "birefringence_at_589_nm": 0.274, "abbe_number": null, "onset_of_direct_absorption_at_1_per_μm_eV": 2.36, "onset_above_band_gap_eV": 0.13, "onset_of_direct_absorption_at_10_per_μm_eV": 2.74, "direct_absorption_at_589_nm_per_μm": 0, "efficiency_of_an_ideal_solar_cell_0.5_μm_thick_by_direct_absorption_percent": 14.0}, "ground_state": {"method": "r²SCAN", "program": "dft", "energy_above_hull_meV_per_atom": 17, "magnetic_order": "none"}, "notes_on_the_results": {"notes": ["Every transition is moved up by 0.72 eV, which makes the least direct gap 2.31 eV, as in HSE06. The band gap in HSE06 is 2.23 eV, and without phonons nothing is absorbed between the two.", "The transition across r²SCAN's least direct gap, at Γ, is weak: its Kane energy 2|p|²/m is 0.50 eV, as a mean over polarisations. The first transition at that point whose mean Kane energy is 1 eV or more lies 1.84 eV higher.", "Some polarisation reaches 1 per μm at 2.31 eV, and at 3.06 eV all of them do, a spread of 0.75 eV. The first polarisation lies along b and the last perpendicular to the bc plane, 90° apart.", "Up to 9 eV, the mean ε₂, smoothed, has peaks of 8.5 at 4.6 eV, 8.3 at 6.1 eV and 8.7 at 6.7 eV.", "The mean index rises by 0.3270 from 656 to 486 nm, for an Abbe number of 5.9, which doesn't count, since the crystal absorbs at or near those wavelengths.", "Sunlight (AM1.5G) offers 10.1 mA/cm² above the band gap of 2.23 eV, of which a film 500 nm thick on a mirror, with no reflection at its front, absorbs 7.9 by direct transitions. With only the radiative loss of a perfect absorber with that gap, a film's efficiency would be 14.0%.", "The remaining notes are on the crystal's structure and ground state.", "The crystal lies 17 meV per atom above another structure of this formula, one from the Materials Project in space group C2/c."]}, "run_times": {"this_property": ["HSE06 single point with band energies (10 atoms, 60 k-points, bands at 5 k-points): 16 s on 16 vCPUs (AMD EPYC).", "r²SCAN single point with independent-particle optics, 2 runs (10 atoms, 120 k-points): 13 s (1 k-point for the optics, 36 empty bands) and 2.5 min (53 empty bands) on 4 vCPUs (AMD EPYC).", "Together these used 15 vCPU-minutes."]}}